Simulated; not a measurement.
{"formula": "NpF5", "space_group": "I4/m", "property": "magnetic ground state among collinear orders", "method": {"name": "r²SCAN+rVV10", "program": "dft", "known_error": "On compounds of Ce, Yb and the actinides in our tests, it told rightly whether a magnet has a net moment or is an antiferromagnet in 29 of 41, and gave moments to 30 of 43 that have no magnetic order."}, "notes": ["The moments are spins alone, and a site's is that within a sphere whose radius is about 0.4 of its atom's shortest bond.", "A label such as F2 counts that element's sites, in the structure's order.", "A partly filled 5f shell has several states in r²SCAN, and a calculation can end in one that is up to 0.1 eV per atom above the lowest, with another gap and another ranking of the magnetic orders.", "The moments on neptunium are the spins alone, without the orbital moment, which opposes the spin and is usually as large or larger. The real moments on neptunium, and their order, may be quite different, or they may vanish.", "r²SCAN puts the filled 5f levels of neptunium too high and the empty ones too low, so the real gap may be much wider than r²SCAN's, as it was by 1.5 to 2 eV in our tests of three dioxides."], "caution": "Some of these results are doubtful; see the notes after them.", "values": {"magnetic_order": "antiferromagnetic", "kind_of_order_is_decided_in_this_method": true, "net_moment_μB_per_formula_unit": 0.0, "site_moments_μB": {"Np": [1.74, -1.74], "F2": [0.04, -0.04]}, "list_of_orders_from_another_structure_or_filling": [{"order": "the ground state's order (spins opposed in all of the Np–Np pairs at 4.43 Å, half at 4.99 Å and half at 6.33 Å)", "energy_meV_per_magnetic_atom": -378}, {"order": "spins opposed in none of the Np–Np pairs at 4.43 Å, half at 4.99 Å and all at 6.33 Å", "energy_meV_per_magnetic_atom": -378}, {"order": "parallel spins", "energy_meV_per_magnetic_atom": 0}, {"order": "spins opposed in none of the Np–Np pairs at 4.43 Å, all at 4.99 Å and none at 6.33 Å", "energy_meV_per_magnetic_atom": 0.7}]}, "structure": {"cell": {"a": 6.332, "c": 4.464}, "sites": [["Np", "2a", 0, 0, 0], ["F", "2b", 0, 0, 0.5], ["F", "8h", 0.1107, 0.2969, 0]], "relaxed_in": "r²SCAN+rVV10", "starting_structure": "a calculated one from the Alexandria database"}, "ground_state": {"method": "r²SCAN+rVV10", "program": "dft", "energy_above_hull_meV_per_atom": 22}, "notes_on_the_results": {"notes": ["By their coarse meshes of k-points, the list's energies can be several meV off.", "Learned potentials relaxed some other structures of this formula and put them higher, and DFT didn't calculate them, so one may still be lower.", "Spins are opposed in all of the Np–Np pairs at 4.46 Å and in half at 5.00 Å. The spins form alternating (101) layers, 3.6 Å apart. The pairs that F bridges at over 140° are Np–F–Np at 4.46 Å (180°), all opposed.", "This is the lowest state found from 15 collinear starts. The list's distances and energies, per Np, are from rougher runs with fewer k-points, on the structure to which parallel spins first relaxed. With the two compared states relaxed and with the full k-points, this state lies 0.8 meV per Np below parallel spins. The list leaves out further states, from +64 up. In the list, the states at 0 and +0.7 are metals.", "Parallel spins gain 389 meV per Np on leaving the crystal's symmetry, under which the electrons share a degenerate level's orbitals equally. That comes from filling some of those orbitals rather than others, together with the distortion, and mostly from the filling if the atoms hardly move. The comparison of the orders allows for it.", "Spin–orbit coupling, which the search of orders leaves out, splits an f shell's levels by itself, so the real crystal may gain nothing by distorting.", "In its magnetic order, a distortion strains the crystal by up to 1.3% and shifts atoms by up to 0.02 Å, which is averaged out in the structure that is given.", "The list is from before parallel spins gained 389 meV per Np, so its differences hold much of that gain, and aren't couplings of the spins.", "Its bands and formation energy have no values with spin–orbit coupling, since the further runs for that didn't find the crystal's gap again, even without the coupling.", "The sizes of their spin moments in μB with the coupling, and in brackets without it, are: Np 1.59 (1.73)."]}}